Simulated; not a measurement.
{"formula": "InAs", "space_group": "P6_3mc", "property": "point defect", "of": {"defect": "Mg on In's site"}, "method": {"name": "DD-RSH-CAM supercell at one k-point, with the atoms held where r²SCAN+rVV10 left them after a search in PBEsol, and corrected for its size", "program": "VASP 6.6.1, with our DFT code for the band gap and the permittivities, and pydefect 0.10.1 for the correction", "known_error": "Four deep acceptors' levels were 0.4 to 1.2 eV deeper than measured."}, "notes": ["Those differ slightly, which adds to the error of any difference between the runs, and can by itself fail a check.", "Only the nearest neighbours are listed, so longer bonds may be left out.", "A shallow level's depth isn't the hybrid's own, since the model takes its mass and permittivity from the study in r²SCAN."], "caution": "Some of these results are doubtful; see the notes after them.", "values": {"host_band_gap_eV": 0.56, "stable_charges": [0, -1], "transition_levels": [{"charges": "0/-1", "above_valence_band_eV": 0.04, "below_conduction_band_eV": 0.52, "kind": "shallow acceptor"}]}, "structure": {"cell": {"a": 4.291, "c": 7.054}, "sites": [["In", "2b", "1/3", "2/3", 0], ["As", "2b", "1/3", "2/3", 0.3743]], "relaxed_in": "r²SCAN+rVV10", "starting_structure": "a calculated one from the Open Quantum Materials Database"}, "ground_state": {"method": "r²SCAN+rVV10", "program": "our DFT code", "energy_above_hull_meV_per_atom": 7, "magnetic_order": "none"}, "notes_on_the_results": {"notes": ["Charges from +1 to −1 were calculated, in a supercell of 48 atoms whose images lie 11.1 Å apart. There, at one mean-value k-point, away from Γ, VASP relaxed six defect structures with PBEsol, and then, with r²SCAN+rVV10, the best at each charge that the defect held. A relaxation stops, often at its first step in the second functional, once it is predicted to gain under 4 meV more in the first or 8 meV in the second, and that gain is counted. One that runs out of steps may have up to 50 meV left. The size correction (after Kumagai and Oba) uses a static permittivity of 13.1 to 14.5 by axis, from our DFT code's perturbation theory with r²SCAN. That functional gives this crystal a direct gap of only 0.21 eV, so the permittivity is a rough one, from a coarse k-mesh that avoids the points of high symmetry.", "VASP then ran DD-RSH-CAM on two of the defect's structures and on the perfect cell, with the atoms held. Those are the states that were stable in r²SCAN or might become so, and the hybrid hasn't tested any other charge. The valence-band top is the perfect cell's highest level, moved by r²SCAN's step from its k-point to the true top, and the gap of 0.6 eV is DD-RSH-CAM's by our DFT code. DD-RSH-CAM's share of exact exchange falls from 100% at short range to 8% at long range, which is the inverse of the crystal's electronic permittivity, and is half way between at 0.4 Å.", "As the Fermi level rises through the gap, the defect's charge goes from 0 to −1. (0/−1) is shallow: no deeper state of its hole was found, and a hydrogen-like model with a calculated band mass of 0.57 free-electron masses binds it by roughly 0.042 eV. No positive state was found to be stable in the gap.", "Counting from the valence-band top, the study from r²SCAN+rVV10's energies, in HSE06's gap of 0.5 eV, has (0/−1) shallow, about 0.042 eV from the valence-band top by a hydrogen-like model.", "At a charge of −1, it has 4 As at 2.57 Å, where In had 4 As at 2.63 Å.", "In DD-RSH-CAM some of the charge is in a band at a charge of 0, so that state is left out.", "These further numbers aren't settled. A state at a charge of 0 isn't counted, since some of the charge is in a band. If it is counted, then by DD-RSH-CAM's own states, at 0 and −1, (0/−1) lies 0.02 eV above the valence-band top. The energy of so spread a hole depends on the cell. At its one k-point, the perfect crystal's highest filled level lies 0.29 eV below the valence-band top, and the hole gains up to 0.14 eV by exchange with itself.", "The remaining notes are on the crystal's structure and ground state.", "The crystal lies 7 meV per atom above another structure of this formula, a measured one (COD 1537448) in space group F-43m.", "In r²SCAN+rVV10, a gap as narrow as this crystal's is often half the real one, or less."]}, "run_times": {"this_property": ["Our DFT code, r²SCAN DFPT permittivity and Born charges with their ground state (4 atoms, 486 k-points, 1,568-point k-mesh for the density and further k-points of its own for the field's response): 95 s on 4 vCPUs (AMD EPYC).", "Our DFT code, RPA@r²SCAN dielectric matrix at one q-point with its ground state (4 atoms, 2×2×2 k-mesh, 1,010 empty bands, 150 eV screening cutoff): 9 s on 16 vCPUs (AMD EPYC).", "Our DFT code, DD-RSH-CAM single point (4 atoms, 196 k-points): 25 s on 16 vCPUs (AMD EPYC).", "Our DFT code, DD-RSH-CAM's screened stand-in single point with band energies (4 atoms, 196 k-points, bands at 3 k-points): 36 s on 16 vCPUs (AMD EPYC).", "Our DFT code, r²SCAN single point, 2 runs (4 atoms): 6 s (108 k-points) and 10 s (486 k-points) on 4 vCPUs (Intel Xeon).", "Our DFT code, r²SCAN single point with band energies, 3 runs (4 atoms): from 6 s (245 k-points, bands at 3 k-points) to 14 s (245 k-points, bands at 112 k-points) on 4 vCPUs, summing to 28 s.", "Our DFT code, HSE06 single point (4 atoms, 196 k-points): 16 s on 16 vCPUs (AMD EPYC).", "Our DFT code, HSE06 single point with band energies (4 atoms, 196 k-points, bands at 3 k-points): 43 s on 16 vCPUs (AMD EPYC).", "Our DFT code, r²SCAN DFPT permittivity and Born charges with their ground state (4 atoms, 75 k-points): 95 s on 4 vCPUs (AMD EPYC).", "Our DFT code, r²SCAN DFPT Γ-point phonons with their ground state (4 atoms, 75 k-points): 3.8 min on 4 vCPUs (AMD EPYC).", "pydefect, finite-size charge corrections, 6 runs: 2 s each on 4 vCPUs, summing to 12 s.", "Its runs, timed or not, include those on the perfect crystal, and the semilocal search for the defect's structures."]}}